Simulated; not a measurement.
{"material": "amorphous SiO₂/largely crystalline HfO₂ with an oxide layer of 75% Mo and 25% Dy", "family": "dipole layers between amorphous silica and largely crystalline hafnia", "design": {"dopant": "Mo", "codopant": "Dy", "share": 25}, "added_cations_1e14_per_cm2": {"Dy": 1.81, "Mo": 5.44}, "method": "Learned potentials made this structure. NEP89 quenched the two films, and PET-MAD relaxed them, and then, with every mass set to 25 u, melted the middle of the stack at 5000 K, held it at 3200 K for 4.5 ps, cooled it to 1400 K in 9 ps and then to 100 K, and relaxed it. r²SCAN in our DFT code at 500 eV (PAW, Γ point, dipole correction) then relaxed it for up to 12 steps, towards 0.12 eV/Å. Atoms tagged 0 stayed where the potentials put them, and those tagged 2 moved as one body. The undoped stacks' and crystalline oxides' values were calculated beforehand in our DFT code, with the same PAW files. A threshold shift is the vacuum step of a blank, which is the same stack with a layer of HfO₂, less this stack's. The learned potential is poor for open 4f shells, so it melted Y in place of Dy, and only the DFT relaxation tells the two apart. There Dy is trivalent, with its 4f electrons held in the core, so their levels are left out of the gap.", "check_against_measurements": "This method missed its check: for six elements, differences between mean shifts were 0.32 V off, where 0.25 was allowed and predicting no change gives 0.44. That supports a large change's direction, and not its size. The other quantities are unchecked. Measured with Dy alone, in other stacks: about −0.25 V from a 1 nm cap, of which an unknown share reached the interface (Van Elshocht et al., Journal of Vacuum Science and Technology B 27, 209, 2009). No measured shift was compared for Mo.", "limits": "There is no silicon channel, gate metal or fixed charge, and the layer was put at the interface by hand. The potentials have no explicit long-range electrostatics. PET-MAD's energies favour large dipoles more than r²SCAN's do, so it probably exaggerates differences between layers. The slab's free faces can set its gap. The melt's height is fixed by an assumed volume for each oxide, which the added thickness mostly repeats.", "note": "This is one small glass. Its step scatters from glass to glass by 0.6 to 1.2 V, depending on the layer, so only the mean of many is a prediction. A state's shares are as our DFT code divides it among the atoms, and another division would give other shares.", "caution": "Some of these results are doubtful; see the notes after them.", "zero_of_the_shifts": "The blank only adds HfO₂ to HfO₂, which should shift nothing, yet its vacuum step lies 0.26 ± 0.05 V from that of the stack with no layer, for an unknown cause. So the zero of these shifts is unsure by about that much, and those from the blank were mostly more negative than the measured ones. This layer's mean shift is negative from the blank and positive from the stack with no layer, so the calculation doesn't show which way it moves a threshold.", "threshold_shift_of_all_cells_V": {"mean": -0.153, "standard_error": 0.077, "cells": 123, "mean_from_the_stack_with_no_layer": 0.105}, "r2SCAN": {"vacuum_step_hafnia_less_silica_eV": -1.454, "slab_gap_eV": 2.235, "highest_filled_state_shares": {"O": 0.94, "Si": 0.0, "Hf": 0.06, "Mo": 0.0, "Dy": 0.0}, "lowest_empty_state_shares": {"O": 0.38, "Si": 0.0, "Hf": 0.01, "Mo": 0.61, "Dy": 0.0}, "threshold_shift_V": -0.47, "largest_force_left_eV_per_angstrom": 0.327, "dopants": {"Dy": {"effective_coordination_number": 5.81, "oxygen_bond_angstrom": 2.299, "share_of_its_oxygens_on_Si": 0.25, "share_of_its_oxygens_on_Hf": 0.0}, "Mo": {"effective_coordination_number": 3.89, "oxygen_bond_angstrom": 1.779, "share_of_its_oxygens_on_Si": 0.0, "share_of_its_oxygens_on_Hf": 0.39}}, "Si_O_Si_bridges": 48, "oxygens_on_one_Si": 1, "O_O_bonds": 0}, "structure_from_the_learned_potentials": {"cell_angstrom": [10.5, 10.5, 30.0], "elements": "O O O O O Si O Si O O O O Si O Si O Si O Si O O O O Si O Si Si Si O Si O O O Si O Si Si O Si Si O O Si O O Si O Si O O O O O O O Si Si O O O O Si O O O O O O Si O O Si O O O O Hf O Hf Hf Hf Hf O O O O O O O Hf O O O O O O Hf O Hf Hf O O O O O O Hf O O O O Hf O Hf O O O Hf O Hf O O O O Hf O O O O O Hf Hf Hf O O Hf Hf O O Hf O Hf Hf Hf O O O O O O O O Mo O Mo O Mo O O O Mo Mo Dy O Mo O O O O O O O Dy", "tags": "11101000101010011001111111101001000111111101001000110011101000000100001011211122222121222121112122121111212211212121222222112212221211111211211211111111111111111111111111111", "positions_angstrom": [[3.876, 2.013, 9.888], [2.564, 7.789, 9.749], [5.809, 5.776, 11.127], [7.817, 4.798, 7.791], [0.076, 4.161, 11.909], [1.522, 1.25, 6.04], [5.402, 3.393, 7.534], [4.64, 0.647, 6.171], [6.072, 10.132, 12.847], [2.52, 8.545, 5.22], [4.014, 4.756, 9.536], [1.077, 5.396, 6.521], [4.316, 0.617, 9.185], [9.558, 6.74, 7.752], [8.636, 4.002, 6.635], [9.453, 0.987, 9.173], [2.894, 7.749, 11.346], [3.071, 0.876, 5.926], [10.462, 2.067, 8.394], [4.092, 8.76, 11.74], [1.647, 8.301, 12.226], [7.68, 6.775, 9.64], [6.037, 5.56, 13.873], [9.746, 5.371, 11.244], [8.879, 1.522, 17.442], [0.091, 8.299, 11.738], [4.93, 10.126, 11.723], [1.106, 8.886, 5.938], [8.303, 5.631, 11.953], [4.436, 5.568, 5.539], [0.708, 10.421, 5.477], [0.693, 2.852, 9.62], [4.964, 9.688, 5.538], [10.241, 6.297, 6.333], [1.336, 2.779, 5.435], [7.674, 9.296, 12.693], [4.355, 5.132, 11.068], [8.173, 10.38, 11.52], [3.584, 2.317, 11.468], [9.501, 0.336, 10.702], [3.282, 6.203, 11.636], [9.495, 4.911, 9.715], [2.011, 4.146, 6.067], [10.434, 9.49, 10.631], [1.316, 8.785, 7.564], [4.153, 4.334, 8.019], [2.041, 2.468, 11.842], [5.995, 3.208, 6.01], [0.04, 7.7, 5.555], [4.352, 5.691, 7.16], [10.486, 6.796, 11.133], [10.126, 1.529, 11.624], [7.597, 3.036, 5.904], [9.241, 5.176, 5.665], [2.968, 10.238, 9.089], [0.584, 2.765, 11.235], [7.191, 6.572, 11.194], [9.753, 3.099, 7.376], [7.044, 7.985, 11.919], [5.626, 4.54, 5.145], [3.855, 8.33, 7.459], [4.02, 8.399, 5.829], [4.667, 7.1, 5.093], [5.421, 1.825, 5.406], [1.115, 1.322, 7.585], [5.375, 10.432, 10.206], [2.792, 3.655, 7.42], [5.012, 0.698, 7.756], [2.661, 8.774, 8.481], [3.067, 4.83, 5.025], [4.304, 3.711, 11.849], [8.626, 5.834, 8.721], [10.017, 5.908, 14.735], [8.042, 3.561, 14.708], [2.23, 2.07, 24.974], [0.992, 8.135, 14.997], [4.035, 7.67, 20.784], [7.793, 5.557, 16.222], [7.48, 8.467, 24.547], [2.228, 5.881, 23.451], [0.479, 8.468, 24.549], [0.48, 3.217, 24.549], [7.48, 6.994, 23.159], [9.091, 0.343, 21.217], [0.479, 9.719, 22.964], [0.56, 5.935, 19.375], [0.48, 1.746, 23.159], [5.73, 7.322, 24.973], [0.48, 4.469, 22.966], [5.687, 5.551, 18.108], [9.227, 9.761, 24.92], [9.444, 8.267, 20.68], [2.411, 5.716, 21.382], [7.457, 5.51, 19.1], [9.228, 2.07, 24.972], [5.578, 3.085, 21.394], [3.98, 8.467, 24.55], [7.478, 1.744, 23.158], [5.732, 1.711, 19.87], [5.729, 5.881, 23.451], [9.839, 10.492, 15.276], [2.398, 3.446, 20.296], [5.694, 5.688, 21.364], [5.36, 4.497, 16.433], [2.229, 7.32, 24.975], [5.782, 8.292, 21.383], [5.728, 0.632, 23.448], [9.229, 7.32, 24.974], [5.928, 0.448, 21.364], [9.885, 7.284, 17.486], [3.977, 4.467, 22.968], [0.615, 9.506, 20.89], [7.479, 9.718, 22.963], [1.056, 6.186, 17.5], [3.977, 9.717, 22.966], [0.003, 2.806, 20.04], [2.227, 9.762, 24.923], [2.228, 0.632, 23.449], [0.48, 6.995, 23.16], [9.229, 0.632, 23.448], [5.729, 2.071, 24.974], [5.728, 4.513, 24.925], [5.424, 10.253, 16.818], [9.166, 5.374, 21.118], [7.479, 3.216, 24.549], [3.979, 1.745, 23.16], [3.456, 6.852, 14.497], [3.979, 6.994, 23.163], [7.477, 4.468, 22.966], [2.226, 4.512, 24.926], [7.228, 4.374, 20.87], [9.229, 5.881, 23.45], [7.295, 9.442, 20.881], [1.476, 2.123, 17.582], [7.043, 0.174, 19.134], [2.019, 1.58, 19.587], [4.109, 4.44, 20.798], [9.229, 4.51, 24.922], [1.938, 0.605, 21.319], [9.199, 1.408, 19.477], [5.73, 9.762, 24.922], [0.687, 4.552, 20.841], [9.007, 6.883, 19.326], [3.979, 3.216, 24.55], [7.399, 8.158, 19.159], [10.108, 4.553, 17.212], [2.987, 2.147, 15.231], [3.916, 1.324, 19.206], [4.725, 8.924, 19.132], [7.067, 1.231, 15.264], [7.96, 9.336, 16.884], [7.688, 2.687, 19.896], [1.719, 2.996, 16.069], [7.693, 9.241, 14.327], [8.373, 0.407, 16.112], [9.452, 8.517, 12.866], [9.223, 4.67, 15.661], [5.332, 2.908, 14.149], [4.186, 6.175, 19.362], [0.421, 0.184, 19.238], [6.025, 9.047, 17.941], [2.71, 8.078, 15.384], [4.979, 0.725, 14.664], [0.208, 3.124, 15.13], [6.232, 4.213, 14.851], [3.495, 9.632, 15.023], [2.219, 8.433, 20.629], [4.094, 0.972, 12.296], [2.174, 4.694, 16.523], [5.295, 3.857, 19.128], [5.769, 7.458, 17.154], [2.544, 7.498, 17.15], [9.313, 8.14, 15.174]]}, "structure_after_r2SCAN": {"cell_angstrom": [10.5, 10.5, 30.0], "elements": "O O O O O Si O Si O O O O Si O Si O Si O Si O O O O Si O Si Si Si O Si O O O Si O Si Si O Si Si O O Si O O Si O Si O O O O O O O Si Si O O O O Si O O O O O O Si O O Si O O O O Hf O Hf Hf Hf Hf O O O O O O O Hf O O O O O O Hf O Hf Hf O O O O O O Hf O O O O Hf O Hf O O O Hf O Hf O O O O Hf O O O O O Hf Hf Hf O O Hf Hf O O Hf O Hf Hf Hf O O O O O O O O Mo O Mo O Mo O O O Mo Mo Dy O Mo O O O O O O O Dy", "tags": "11101000101010011001111111101001000111111101001000110011101000000100001011211122222121222121112122121111212211212121222222112212221211111211211211111111111111111111111111111", "positions_angstrom": [[3.967, 1.997, 9.906], [2.624, 7.781, 9.75], [5.919, 5.701, 11.294], [7.817, 4.798, 7.791], [0.26, 4.176, 11.834], [1.522, 1.25, 6.04], [5.402, 3.393, 7.534], [4.64, 0.647, 6.171], [6.241, 10.055, 12.773], [2.52, 8.545, 5.22], [4.146, 4.734, 9.558], [1.077, 5.396, 6.521], [4.352, 0.59, 9.195], [9.558, 6.74, 7.752], [8.636, 4.002, 6.635], [9.47, 0.986, 9.161], [3.005, 7.724, 11.337], [3.071, 0.876, 5.926], [10.462, 2.067, 8.394], [4.196, 8.737, 11.749], [1.746, 8.264, 12.205], [7.693, 6.73, 9.693], [6.889, 5.392, 14.02], [9.892, 5.353, 11.163], [9.95, 1.622, 17.403], [0.225, 8.29, 11.651], [5.026, 10.108, 11.721], [1.106, 8.886, 5.938], [8.481, 5.566, 11.93], [4.436, 5.568, 5.539], [0.708, 10.421, 5.477], [0.743, 2.831, 9.601], [4.964, 9.688, 5.538], [10.241, 6.297, 6.333], [1.336, 2.779, 5.435], [7.857, 9.283, 12.675], [4.456, 5.087, 11.105], [8.291, 10.311, 11.449], [3.69, 2.27, 11.493], [9.604, 0.329, 10.667], [3.38, 6.179, 11.62], [9.557, 4.9, 9.654], [2.011, 4.146, 6.067], [10.574, 9.507, 10.58], [1.316, 8.785, 7.564], [4.153, 4.334, 8.019], [2.131, 2.361, 11.82], [5.995, 3.208, 6.01], [0.04, 7.7, 5.555], [4.352, 5.691, 7.16], [10.578, 6.806, 11.022], [10.195, 1.523, 11.606], [7.597, 3.036, 5.904], [9.241, 5.176, 5.665], [2.984, 10.235, 9.099], [0.695, 2.732, 11.215], [7.305, 6.498, 11.275], [9.753, 3.099, 7.376], [7.231, 7.898, 12.041], [5.626, 4.54, 5.145], [3.855, 8.33, 7.459], [4.02, 8.399, 5.829], [4.667, 7.1, 5.093], [5.421, 1.825, 5.406], [1.115, 1.322, 7.585], [5.427, 10.375, 10.181], [2.792, 3.655, 7.42], [5.012, 0.698, 7.756], [2.661, 8.774, 8.481], [3.067, 4.83, 5.025], [4.355, 3.682, 11.911], [8.626, 5.834, 8.721], [10.724, 6.127, 14.694], [9.075, 3.568, 14.54], [3.201, 2.088, 24.904], [1.355, 8.789, 15.04], [5.038, 7.598, 20.686], [8.652, 5.372, 16.309], [8.451, 8.485, 24.477], [3.199, 5.899, 23.382], [1.45, 8.486, 24.48], [1.451, 3.235, 24.479], [8.451, 7.012, 23.089], [10.055, 0.372, 21.153], [1.45, 9.737, 22.895], [1.503, 5.965, 19.335], [1.451, 1.764, 23.089], [6.702, 7.34, 24.903], [1.451, 4.487, 22.896], [6.678, 5.413, 17.934], [10.198, 9.779, 24.85], [10.428, 8.298, 20.627], [3.412, 5.732, 21.295], [8.368, 5.532, 19.061], [10.2, 2.088, 24.903], [6.547, 3.098, 21.334], [4.951, 8.485, 24.48], [8.45, 1.762, 23.089], [6.709, 1.721, 19.773], [6.7, 5.899, 23.381], [10.213, 10.944, 14.888], [3.36, 3.45, 20.236], [6.62, 5.717, 21.29], [6.332, 4.136, 16.368], [3.2, 7.338, 24.905], [6.747, 8.316, 21.296], [6.699, 0.65, 23.378], [10.2, 7.338, 24.904], [6.914, 0.481, 21.286], [10.69, 7.246, 17.458], [4.948, 4.485, 22.898], [1.624, 9.505, 20.821], [8.45, 9.736, 22.893], [1.903, 6.219, 17.458], [4.948, 9.735, 22.896], [0.979, 2.84, 20.001], [3.198, 9.78, 24.853], [3.2, 0.65, 23.38], [1.451, 7.013, 23.09], [10.2, 0.65, 23.378], [6.7, 2.089, 24.904], [6.7, 4.531, 24.855], [6.274, 10.096, 16.709], [10.124, 5.389, 21.064], [8.45, 3.234, 24.48], [4.95, 1.763, 23.09], [3.593, 7.233, 14.283], [4.95, 7.011, 23.093], [8.448, 4.486, 22.896], [3.197, 4.53, 24.856], [8.177, 4.38, 20.803], [10.201, 5.899, 23.38], [8.249, 9.481, 20.814], [2.437, 2.21, 17.512], [7.954, 0.189, 19.005], [3.002, 1.592, 19.503], [5.078, 4.421, 20.718], [10.2, 4.528, 24.852], [2.913, 0.628, 21.244], [10.21, 1.448, 19.454], [6.701, 9.78, 24.852], [1.671, 4.576, 20.787], [9.927, 6.893, 19.316], [4.95, 3.234, 24.48], [8.367, 8.208, 19.097], [11.102, 4.579, 17.086], [3.99, 2.321, 15.215], [4.888, 1.326, 19.112], [5.654, 8.833, 19.027], [7.652, 1.635, 15.734], [8.884, 9.47, 16.782], [8.671, 2.699, 19.842], [2.701, 3.147, 16.032], [7.976, 9.504, 14.302], [9.098, 0.671, 16.154], [9.622, 8.509, 12.826], [10.13, 4.732, 15.57], [6.321, 2.748, 13.804], [5.2, 6.115, 19.206], [1.412, 0.198, 19.174], [6.964, 8.978, 17.867], [3.078, 8.471, 15.308], [5.836, 0.679, 14.694], [1.252, 3.318, 15.0], [7.179, 3.923, 14.767], [4.072, 9.916, 15.06], [3.226, 8.426, 20.592], [4.265, 0.961, 12.3], [3.194, 4.816, 16.559], [6.3, 3.81, 19.071], [6.832, 7.369, 17.081], [3.117, 7.757, 17.004], [9.768, 8.275, 15.068]]}, "notes_on_the_results": {"known_limit": "Where our DFT code holds a lanthanide's 4f shell in the core, it uses pslibrary's PAW files with an added f projector. That projector was set by agreement with VASP, so a repeat in VASP isn't wholly independent. "}, "run_times": ["melt and quench of 2 cells with the learned potential PET-MAD, 64 runs (173 atoms): 3,286 to 8,444 s each on 4 vCPUs (AMD EPYC, Intel Xeon).", "r²SCAN relaxation in our DFT code, 126 runs (173 atoms): 131 to 970 s each on 16 vCPUs (AMD EPYC, Intel Xeon).", "HSE06 single point in our DFT code, 4 runs (173 atoms): 811 to 1,374 s each on 16 vCPUs (AMD EPYC, Intel Xeon)."]}